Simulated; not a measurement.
{"formula": "FeCo3", "space_group": "P2/m", "property": "magnetic moments under pressure", "method": {"name": "r²SCAN, from cells of slightly less and more volume with the shape and atoms relaxed, at 0 K", "program": "dft", "known_error": "In our tests of r²SCAN on three strongly magnetic metals, the net moment's fall with pressure was within 12% of the measured one in two of them, but three times too small in YFe₂, and in 29 crystals whose d ln m/d ln V was 1 or more, another meta-GGA found no magnetic order in half, and typically differed by a factor of two in the rest."}, "notes": ["The remaining notes are on the crystal's structure and ground state.", "r²SCAN puts the magnetic metals Cr, Fe and Co too low in energy beside many of their compounds, so one that has been made can seem unstable, most of all where that element is among its competing phases.", "r²SCAN can give a metal moments that are too large, or that the real one lacks, and can choose the wrong order."], "values": {"log_moment_slope_with_log_volume": 0.41, "hydrostatic_bulk_modulus_GPa": 202}, "structure": {"cell": {"a": 4.675, "b": 3.981, "c": 4.883, "beta": 100.05}, "sites": [["Fe", "2m", 0.2486, 0, 0.3722], ["Co", "1b", 0, 0.5, 0], ["Co", "1f", 0, 0.5, 0.5], ["Co", "2m", 0.2477, 0, 0.8733], ["Co", "2n", 0.4989, 0.5, 0.248]], "relaxed_in": "r²SCAN", "starting_structure": "a calculated one from the Alexandria database"}, "ground_state": {"method": "r²SCAN", "program": "dft", "energy_above_hull_meV_per_atom": 23, "magnetic_order": "ferromagnetic"}, "notes_on_the_results": {"notes": ["With 2% less and more volume (steps of 0.02 in ln V), and the shape and atoms relaxed, in the same magnetic order, the pressure changes by +4.22 and −3.87 GPa, which is a bulk modulus of 202 GPa. Each 1% of volume changes a by 0.33%, b by 0.33% and c by 0.34%, and the angles too.", "The integral of the spin density's size, which is 2.41 μB per atom, changes by −0.85% when squeezed and by +0.78% when stretched, so d ln m/d ln V is 0.41. The net moment changes by −0.060 and +0.053 μB per formula unit."]}, "run_times": {"this_property": ["r²SCAN relaxation in a fixed cell, 7 runs (8 atoms, 960 k-points, spin-polarised): from 15 s (1 step) to 63 s (3 steps) on 16 vCPUs, summing to 4.7 min."]}}